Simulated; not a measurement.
{"formula": "MgAl2O4", "space_group": "P3m1", "property": "infrared spectrum", "method": {"name": "r²SCAN, from the harmonic vibrations at Γ and the Born charges", "program": "dft", "known_error": "In our tests of r²SCAN on 200 measured infrared and Raman lines of 41 crystals, half of the frequencies were within 1.6% and nine in ten within 7%, soft ones worst, but no intensity was compared with a measurement."}, "notes": ["By symmetry, the optical modes are 32A1 + 41E, seen in both Raman and infrared spectra; and 9A2, seen in neither.", "Only a few kinds of bond are examined in naming a mode's motion, so it may also stretch others.", "The lines are at their harmonic, transverse frequencies. Stability away from Γ wasn't calculated. Intensities are areas, averaged over directions and for a mole of the formula as it's written. A relative one has the largest as 100, and is null where symmetry forbids the line. Brackets give the direction of the field that is absorbed. Only the main shares of the kinetic energy are given.", "The remaining notes are on the crystal's structure and ground state.", "The gap in r²SCAN is typically 20 to 30% too narrow, by our tests."], "caution": "Some of these results are doubtful; see the notes after them.", "structure": {"cell": {"a": 5.713, "c": 14.005}, "sites": [["Mg", "1a", 0, 0, 0], ["Mg", "1a", 0, 0, 0.2491], ["Mg", "1a", 0, 0, 0.6223], ["Mg", "1b", "1/3", "2/3", 0.3379], ["Mg", "1b", "1/3", "2/3", 0.58], ["Mg", "1c", "2/3", "1/3", 0.9178], ["Al", "1b", "1/3", "2/3", 0.9611], ["Al", "1c", "2/3", "1/3", 0.2931], ["Al", "1c", "2/3", "1/3", 0.6696], ["Al", "3d", 0.1689, 0.8311, 0.7933], ["Al", "3d", 0.5002, 0.4998, 0.1267], ["Al", "3d", 0.8361, 0.1639, 0.458], ["O", "1a", 0, 0, 0.3857], ["O", "1a", 0, 0, 0.8584], ["O", "1b", "1/3", "2/3", 0.1967], ["O", "1b", "1/3", "2/3", 0.7219], ["O", "1c", "2/3", "1/3", 0.0558], ["O", "1c", "2/3", "1/3", 0.5405], ["O", "3d", 0.1539, 0.8461, 0.5301], ["O", "3d", 0.1845, 0.8155, 0.0472], ["O", "3d", 0.481, 0.519, 0.8726], ["O", "3d", 0.5206, 0.4794, 0.3808], ["O", "3d", 0.815, 0.185, 0.2042], ["O", "3d", 0.8369, 0.1631, 0.7171]], "relaxed_in": "r²SCAN", "starting_structure": "a calculated one from the Materials Project"}, "values": {"infrared_active_lines": 73, "strongest_line_cm-1": 486, "its_intensity_km_per_mol": 1125, "total_intensity_km_per_mol": 4916, "highest_polar_longitudinal_frequency_cm-1": 859, "lines": [{"frequency_cm-1": 114, "symmetry": "E (⊥ c)", "relative_intensity": 0, "raman_active": true, "kinetic_energy": "O 44%, Al 43%"}, {"frequency_cm-1": 115, "symmetry": "E (⊥ c)", "relative_intensity": 0, "raman_active": true, "kinetic_energy": "O 44%, Al 38%, Mg 17%"}, {"frequency_cm-1": 226, "symmetry": "E (⊥ c)", "relative_intensity": 0, "raman_active": true, "kinetic_energy": "Mg 39%, Al 33%, O 29%"}, {"frequency_cm-1": 231, "symmetry": "A1 (∥ c)", "relative_intensity": 0, "raman_active": true, "kinetic_energy": "O 43%, Al 38%, Mg 19%"}, {"frequency_cm-1": 237, "symmetry": "A1 (∥ c)", "relative_intensity": 0, "raman_active": true, "kinetic_energy": "O 43%, Al 39%, Mg 17%"}, {"frequency_cm-1": 238, "symmetry": "E (⊥ c)", "relative_intensity": 0, "raman_active": true, "kinetic_energy": "Mg 36%, Al 35%, O 29%"}, {"frequency_cm-1": 246, "symmetry": "A2", "relative_intensity": null, "raman_active": false, "kinetic_energy": "Al 80%, O 20%"}, {"frequency_cm-1": 255, "symmetry": "E (⊥ c)", "relative_intensity": 0, "raman_active": true, "kinetic_energy": "Al 66%, O 23%"}, {"frequency_cm-1": 258, "symmetry": "A2", "relative_intensity": null, "raman_active": false, "kinetic_energy": "Al 71%, O 29%"}, {"frequency_cm-1": 263, "symmetry": "A2", "relative_intensity": null, "raman_active": false, "kinetic_energy": "Al 76%, O 24%"}, {"frequency_cm-1": 291, "symmetry": "E (⊥ c)", "relative_intensity": 0, "raman_active": true, "kinetic_energy": "Al 44%, O 31%, Mg 25%"}, {"frequency_cm-1": 299, "symmetry": "A1 (∥ c)", "relative_intensity": 5, "raman_active": true, "kinetic_energy": "Mg 66%, O 20%"}, {"frequency_cm-1": 309, "symmetry": "E (⊥ c)", "relative_intensity": 2, "raman_active": true, "kinetic_energy": "Mg 40%, Al 37%, O 23%"}, {"frequency_cm-1": 311, "symmetry": "E (⊥ c)", "relative_intensity": 3, "raman_active": true, "kinetic_energy": "Mg 53%, O 31%, Al 16%"}, {"frequency_cm-1": 312, "symmetry": "A1 (∥ c)", "relative_intensity": 0, "raman_active": true, "kinetic_energy": "Mg 68%, O 29%"}, {"frequency_cm-1": 318, "symmetry": "A1 (∥ c)", "relative_intensity": 0, "raman_active": true, "kinetic_energy": "Mg 83%, O 16%"}, {"frequency_cm-1": 320, "symmetry": "E (⊥ c)", "relative_intensity": 3, "raman_active": true, "kinetic_energy": "Al 50%, O 29%, Mg 20%"}, {"frequency_cm-1": 322, "symmetry": "E (⊥ c)", "relative_intensity": 1, "raman_active": true, "kinetic_energy": "Mg 42%, O 38%, Al 20%"}, {"frequency_cm-1": 327, "symmetry": "A1 (∥ c)", "relative_intensity": 0, "raman_active": true, "kinetic_energy": "Mg 39%, Al 36%, O 25%"}, {"frequency_cm-1": 342, "symmetry": "E (⊥ c)", "relative_intensity": 0, "raman_active": true, "kinetic_energy": "O 50%, Al 29%, Mg 20%"}, {"frequency_cm-1": 346, "symmetry": "E (⊥ c)", "relative_intensity": 2, "raman_active": true, "kinetic_energy": "Al 45%, O 30%, Mg 25%"}, {"frequency_cm-1": 350, "symmetry": "A2", "relative_intensity": null, "raman_active": false, "kinetic_energy": "O 97%"}, {"frequency_cm-1": 353, "symmetry": "E (⊥ c)", "relative_intensity": 0, "raman_active": true, "kinetic_energy": "O 87%"}, {"frequency_cm-1": 359, "symmetry": "A1 (∥ c)", "relative_intensity": 0, "raman_active": true, "kinetic_energy": "Mg 57%, Al 26%, O 16%"}, {"frequency_cm-1": 370, "symmetry": "A1 (∥ c)", "relative_intensity": 0, "raman_active": true, "kinetic_energy": "Mg 54%, Al 25%, O 21%"}, {"frequency_cm-1": 373, "symmetry": "E (⊥ c)", "relative_intensity": 0, "raman_active": true, "kinetic_energy": "O 50%, Al 36%"}, {"frequency_cm-1": 373, "symmetry": "A2", "relative_intensity": null, "raman_active": false, "kinetic_energy": "O 99%", "motion": "stretches Al–O"}, {"frequency_cm-1": 384, "symmetry": "E (⊥ c)", "relative_intensity": 2, "raman_active": true, "kinetic_energy": "O 76%, Al 20%"}, {"frequency_cm-1": 389, "symmetry": "A2", "relative_intensity": null, "raman_active": false, "kinetic_energy": "O 96%", "motion": "stretches Al–O"}, {"frequency_cm-1": 407, "symmetry": "E (⊥ c)", "relative_intensity": 8, "raman_active": true, "kinetic_energy": "Al 71%, O 17%"}, {"frequency_cm-1": 410, "symmetry": "E (⊥ c)", "relative_intensity": 7, "raman_active": true, "kinetic_energy": "O 79%, Al 18%"}, {"frequency_cm-1": 422, "symmetry": "E (⊥ c)", "relative_intensity": 2, "raman_active": true, "kinetic_energy": "Al 52%, O 27%, Mg 21%"}, {"frequency_cm-1": 432, "symmetry": "E (⊥ c)", "relative_intensity": 4, "raman_active": true, "kinetic_energy": "O 89%", "motion": "stretches Al–O"}, {"frequency_cm-1": 436, "symmetry": "A2", "relative_intensity": null, "raman_active": false, "kinetic_energy": "O 84%, Al 16%", "motion": "stretches Al–O"}, {"frequency_cm-1": 441, "symmetry": "E (⊥ c)", "relative_intensity": 0, "raman_active": true, "kinetic_energy": "O 78%", "motion": "stretches Al–O"}, {"frequency_cm-1": 449, "symmetry": "E (⊥ c)", "relative_intensity": 0, "raman_active": true, "kinetic_energy": "O 64%, Al 27%", "motion": "stretches Al–O"}, {"frequency_cm-1": 451, "symmetry": "A1 (∥ c)", "relative_intensity": 1, "raman_active": true, "kinetic_energy": "O 53%, Al 36%"}, {"frequency_cm-1": 454, "symmetry": "A1 (∥ c)", "relative_intensity": 0, "raman_active": true, "kinetic_energy": "O 48%, Al 29%, Mg 24%"}, {"frequency_cm-1": 457, "symmetry": "A2", "relative_intensity": null, "raman_active": false, "kinetic_energy": "O 78%, Al 22%", "motion": "stretches Al–O"}, {"frequency_cm-1": 470, "symmetry": "E (⊥ c)", "relative_intensity": 8, "raman_active": true, "kinetic_energy": "O 72%, Al 22%", "motion": "stretches Al–O"}, {"frequency_cm-1": 475, "symmetry": "E (⊥ c)", "relative_intensity": 34, "raman_active": true, "kinetic_energy": "O 64%, Al 30%", "motion": "stretches Al–O"}, {"frequency_cm-1": 486, "symmetry": "A1 (∥ c)", "relative_intensity": 93, "raman_active": true, "kinetic_energy": "O 43%, Al 38%, Mg 19%", "motion": "stretches Al–O"}, {"frequency_cm-1": 486, "symmetry": "E (⊥ c)", "relative_intensity": 100, "raman_active": true, "kinetic_energy": "O 51%, Al 42%", "motion": "stretches Al–O"}, {"frequency_cm-1": 497, "symmetry": "E (⊥ c)", "relative_intensity": 11, "raman_active": true, "kinetic_energy": "O 67%, Al 31%", "motion": "stretches Al–O"}, {"frequency_cm-1": 504, "symmetry": "A2", "relative_intensity": null, "raman_active": false, "kinetic_energy": "O 72%, Al 28%", "motion": "stretches Al–O"}, {"frequency_cm-1": 509, "symmetry": "E (⊥ c)", "relative_intensity": 23, "raman_active": true, "kinetic_energy": "O 65%, Al 32%", "motion": "stretches Al–O"}, {"frequency_cm-1": 516, "symmetry": "E (⊥ c)", "relative_intensity": 5, "raman_active": true, "kinetic_energy": "Al 45%, O 40%", "motion": "stretches Al–O"}, {"frequency_cm-1": 535, "symmetry": "E (⊥ c)", "relative_intensity": 6, "raman_active": true, "kinetic_energy": "Al 50%, O 37%"}, {"frequency_cm-1": 548, "symmetry": "A1 (∥ c)", "relative_intensity": 6, "raman_active": true, "kinetic_energy": "O 69%, Al 19%", "motion": "stretches Mg–O and Al–O"}, {"frequency_cm-1": 548, "symmetry": "A1 (∥ c)", "relative_intensity": 2, "raman_active": true, "kinetic_energy": "O 54%, Al 24%, Mg 22%"}, {"frequency_cm-1": 556, "symmetry": "A1 (∥ c)", "relative_intensity": 0, "raman_active": true, "kinetic_energy": "O 67%, Mg 17%, Al 15%", "motion": "stretches Mg–O and Al–O"}, {"frequency_cm-1": 561, "symmetry": "E (⊥ c)", "relative_intensity": 1, "raman_active": true, "kinetic_energy": "O 58%, Mg 22%, Al 20%"}, {"frequency_cm-1": 564, "symmetry": "A1 (∥ c)", "relative_intensity": 2, "raman_active": true, "kinetic_energy": "O 63%, Al 32%"}, {"frequency_cm-1": 568, "symmetry": "E (⊥ c)", "relative_intensity": 0, "raman_active": true, "kinetic_energy": "O 62%, Mg 25%", "motion": "stretches Mg–O"}, {"frequency_cm-1": 592, "symmetry": "E (⊥ c)", "relative_intensity": 3, "raman_active": true, "kinetic_energy": "O 91%"}, {"frequency_cm-1": 592, "symmetry": "A1 (∥ c)", "relative_intensity": 0, "raman_active": true, "kinetic_energy": "O 47%, Al 44%"}, {"frequency_cm-1": 594, "symmetry": "E (⊥ c)", "relative_intensity": 1, "raman_active": true, "kinetic_energy": "O 80%"}, {"frequency_cm-1": 595, "symmetry": "E (⊥ c)", "relative_intensity": 0, "raman_active": true, "kinetic_energy": "O 59%, Al 25%, Mg 15%"}, {"frequency_cm-1": 603, "symmetry": "A1 (∥ c)", "relative_intensity": 0, "raman_active": true, "kinetic_energy": "Al 51%, O 40%"}, {"frequency_cm-1": 607, "symmetry": "E (⊥ c)", "relative_intensity": 1, "raman_active": true, "kinetic_energy": "O 93%", "motion": "stretches Al–O"}, {"frequency_cm-1": 619, "symmetry": "E (⊥ c)", "relative_intensity": 4, "raman_active": true, "kinetic_energy": "O 65%, Al 28%"}, {"frequency_cm-1": 634, "symmetry": "A1 (∥ c)", "relative_intensity": 1, "raman_active": true, "kinetic_energy": "O 53%, Al 44%", "motion": "stretches Al–O"}, {"frequency_cm-1": 639, "symmetry": "A1 (∥ c)", "relative_intensity": 0, "raman_active": true, "kinetic_energy": "O 54%, Al 41%", "motion": "stretches Al–O"}, {"frequency_cm-1": 651, "symmetry": "E (⊥ c)", "relative_intensity": 13, "raman_active": true, "kinetic_energy": "O 81%", "motion": "stretches Al–O"}, {"frequency_cm-1": 654, "symmetry": "A1 (∥ c)", "relative_intensity": 7, "raman_active": true, "kinetic_energy": "O 52%, Al 47%", "motion": "stretches Al–O"}, {"frequency_cm-1": 658, "symmetry": "E (⊥ c)", "relative_intensity": 0, "raman_active": true, "kinetic_energy": "O 85%", "motion": "stretches Al–O and Mg–O"}, {"frequency_cm-1": 658, "symmetry": "A1 (∥ c)", "relative_intensity": 2, "raman_active": true, "kinetic_energy": "Al 60%, O 33%", "motion": "stretches Al–O"}, {"frequency_cm-1": 667, "symmetry": "E (⊥ c)", "relative_intensity": 20, "raman_active": true, "kinetic_energy": "O 77%, Al 18%", "motion": "stretches Al–O and Mg–O"}, {"frequency_cm-1": 674, "symmetry": "A1 (∥ c)", "relative_intensity": 21, "raman_active": true, "kinetic_energy": "O 61%, Al 35%", "motion": "stretches Al–O"}, {"frequency_cm-1": 676, "symmetry": "E (⊥ c)", "relative_intensity": 12, "raman_active": true, "kinetic_energy": "O 79%, Al 16%", "motion": "stretches Al–O and Mg–O"}, {"frequency_cm-1": 682, "symmetry": "E (⊥ c)", "relative_intensity": 1, "raman_active": true, "kinetic_energy": "O 81%, Al 17%", "motion": "stretches Al–O"}, {"frequency_cm-1": 702, "symmetry": "E (⊥ c)", "relative_intensity": 14, "raman_active": true, "kinetic_energy": "O 77%", "motion": "stretches Mg–O and Al–O"}, {"frequency_cm-1": 709, "symmetry": "A1 (∥ c)", "relative_intensity": 0, "raman_active": true, "kinetic_energy": "O 73%, Al 24%", "motion": "stretches Al–O"}, {"frequency_cm-1": 723, "symmetry": "A1 (∥ c)", "relative_intensity": 0, "raman_active": true, "kinetic_energy": "O 79%, Al 19%", "motion": "stretches Al–O"}, {"frequency_cm-1": 749, "symmetry": "A1 (∥ c)", "relative_intensity": 0, "raman_active": true, "kinetic_energy": "O 97%"}, {"frequency_cm-1": 764, "symmetry": "A1 (∥ c)", "relative_intensity": 0, "raman_active": true, "kinetic_energy": "O 88%", "motion": "stretches Mg–O"}, {"frequency_cm-1": 766, "symmetry": "A1 (∥ c)", "relative_intensity": 0, "raman_active": true, "kinetic_energy": "O 91%", "motion": "stretches Mg–O and Al–O"}, {"frequency_cm-1": 771, "symmetry": "A1 (∥ c)", "relative_intensity": 0, "raman_active": true, "kinetic_energy": "O 94%", "motion": "stretches Mg–O and Al–O"}, {"frequency_cm-1": 790, "symmetry": "A1 (∥ c)", "relative_intensity": 0, "raman_active": true, "kinetic_energy": "O 81%, Al 16%", "motion": "stretches Al–O and Mg–O"}, {"frequency_cm-1": 797, "symmetry": "A1 (∥ c)", "relative_intensity": 0, "raman_active": true, "kinetic_energy": "O 84%", "motion": "stretches Mg–O and Al–O"}, {"frequency_cm-1": 835, "symmetry": "A1 (∥ c)", "relative_intensity": 0, "raman_active": true, "kinetic_energy": "O 59%, Al 35%", "motion": "stretches Al–O"}, {"frequency_cm-1": 841, "symmetry": "A1 (∥ c)", "relative_intensity": 0, "raman_active": true, "kinetic_energy": "O 59%, Al 36%", "motion": "stretches Al–O"}]}, "ground_state": {"method": "r²SCAN", "program": "dft", "energy_above_hull_meV_per_atom": 9, "magnetic_order": "none"}, "notes_on_the_results": {"notes": ["The second strongest line, at 486 cm⁻¹, is 93% as strong as the strongest, so a small error could make them change places.", "The Born charges, as means over directions and each element's atoms, are 2.01 for Mg, 2.82 for Al and −1.91 for O.", "The remaining notes are on the crystal's structure and ground state.", "The crystal lies 9 meV per atom above another structure of this formula, a measured one (COD 9005807) in space group Fd-3m."]}, "run_times": {"this_property": ["r²SCAN DFPT Γ-point phonons, permittivity and Born charges with their ground state (42 atoms, 36 k-points, further k-points of its own for the field's response): 90 s on 16 vCPUs (AMD EPYC)."]}}